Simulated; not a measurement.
{"formula": "Eu2F5", "space_group": "C2/c", "property": "magnetic ground state among collinear orders", "method": {"name": "r²SCAN", "program": "dft", "known_error": "On compounds whose moments are Eu's in our tests, it told rightly whether a magnet has a net moment or is an antiferromagnet in 40 of 65, gave a net moment to 25 of the 51 antiferromagnets, and gave moments to all 6 that have no magnetic order. Its competing phases and elements may have used any of our builds. Put on one zero, their energies agreed within 0.13 meV per atom in nine of ten, but about one magnetic run in fifty ended in another state."}, "notes": ["The moments are spins alone, and a site's is that within a sphere whose radius is about 0.4 of its atom's shortest bond.", "The polarisation is averaged over about 0.1 eV.", "r²SCAN can make the volume of a compound of divalent Eu 5% too small. It also binds trivalent Eu too weakly, by about 0.6 eV for each Eu atom beyond its usual error, in our test against measurement.", "r²SCAN can choose the wrong magnetic order in a metal."], "caution": "Some of these results are doubtful; see the notes after them.", "structure": {"cell": {"a": 12.888, "b": 5.043, "c": 6.338, "beta": 100.46}, "sites": [["Eu", "8f", 0.1139, 0.2216, 0.0898], ["F", "4e", 0, 0.9097, 0.25], ["F", "8f", 0.0796, 0.3569, 0.4308], ["F", "8f", 0.2177, 0.0762, 0.835]], "relaxed_in": "r²SCAN", "starting_structure": "a guess, made by putting other elements into another crystal's structure, and relaxing or resizing it with learned potentials"}, "values": {"magnetic_order": "ferromagnetic", "kind_of_order_is_decided_in_this_method": false, "net_moment_μB_per_formula_unit": 13.0, "magnetisation_T": 1.5, "site_moments_μB": {"Eu": 6.34}, "spin_polarisation_at_fermi_level_percent": 100, "whole_band_gap_of_the_insulating_spin_eV": 8.46, "list_of_orders": [{"order": "parallel spins", "energy_meV_per_magnetic_atom": 0}, {"order": "spins opposed in all of the Eu–Eu pairs at 3.70 Å, all at 3.86 Å, none at 3.88 Å, none at 4.49 Å, all at 4.75 Å and none at 5.04 Å", "energy_meV_per_magnetic_atom": 0.5}, {"order": "spins opposed in all of the Eu–Eu pairs at 3.70 Å, none at 3.86 Å, all at 3.88 Å, none at 4.49 Å, none at 4.75 Å and none at 5.04 Å", "energy_meV_per_magnetic_atom": 1.4}, {"order": "spins opposed in none of the Eu–Eu pairs at 3.70 Å, all at 3.86 Å, all at 3.88 Å, none at 4.49 Å, all at 4.75 Å and none at 5.04 Å", "energy_meV_per_magnetic_atom": 1.8}, {"order": "spins opposed in all of the Eu–Eu pairs at 3.70 Å, all at 3.86 Å, 1/3 at 3.88 Å, all at 4.49 Å, all at 4.75 Å and none at 5.04 Å", "energy_meV_per_magnetic_atom": 3.9}]}, "ground_state": {"method": "r²SCAN", "program": "dft", "energy_above_hull_meV_per_atom": 23}, "notes_on_the_results": {"notes": ["By their coarse meshes of k-points, the list's energies can be several meV off.", "The crystal lies 23 meV per atom above another structure of this formula, one from our own calculations in space group C2/c too but with its atoms arranged differently.", "Its Eu has a moment of about 6 μB, which marks it as trivalent, or nearly so. The real trivalent ion has no moment in its ground state, since its orbital moment, which is left out here, cancels its spin. r²SCAN also puts its one empty majority-spin 4f level at or just above the Fermi level, which closes any real gap or makes it far too narrow.", "The magnetic order is undecided, since the lowest states are too close to rank with confidence. One of them has opposed spins and no net moment, and the values are for another. The pairs that F bridges at over 140° are Eu–F–Eu at 4.49 Å (142°) and 4.75 Å (149°).", "This is the lowest state found from 11 collinear starts. The list's distances and energies, per Eu, are from rougher runs with fewer k-points, on the structure relaxed from parallel spins. With the full k-points, and relaxed only where that promised a gain, the best other state lies 0.5 meV per Eu higher. The list leaves out further states, from +2.0 up.", "It is a half-metal, with its gap in the minority spin. r²SCAN puts europium's filled 4f states too high, which often closes a gap, and then makes its magnetic order and spin polarisation unreliable. In that functional the crystal's electrons nearly fill whole bands, so the real one may well be a semiconductor."]}}